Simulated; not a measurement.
{"formula": "Na2ErBiS4", "space_group": "P2/m", "property": "refractive index and optical absorption", "method": {"name": "r²SCAN by independent particles, moved to HSE06's gap, without excitons, local fields, phonons or spin–orbit coupling", "program": "Our DFT code (and our DFT code for the ground state's spin–orbit coupling)", "known_error": "We have no test with 4f electrons held in the core, and in our tests on 54 other crystals with direct gaps over 1.2 eV, it missed the refractive index measured below the gap by 3% on average."}, "notes": ["If p, d or f levels of Bi form a band edge, spin–orbit coupling mixes them, which can shrink the spread between polarisations. The 4f electrons of Er are held in the core, so every transition from or to them is missing, and the real crystal can absorb light below these onsets.", "The onsets share the error of HSE06's gap. In our tests on 56 compounds of Tl, Pb or Bi, HSE06 without spin–orbit coupling missed the measured gap by 0.5 eV on average, and was usually too wide.", "Coordinates of k are in the reciprocal axes of the conventional cell.", "The remaining notes are on the crystal's structure and ground state.", "Er is calculated as trivalent, with its 4f electrons held in the core, so their moment and levels are left out. Its PAW file is pslibrary's, regenerated with an added f projector that was set by agreement with VASP.", "Without spin–orbit coupling, the gap in r²SCAN of a compound of Pb, Bi or Po can be far wider than the real one, as it is in PbTe and Bi₂Te₃.", "With spin–orbit coupling a gap in r²SCAN is usually too narrow, so it needn't be nearer the real one than the gap without."], "structure": {"cell": {"a": 6.95, "b": 3.984, "c": 7.041, "beta": 109.04}, "sites": [["Na", "1a", 0, 0, 0], ["Na", "1e", 0.5, 0.5, 0], ["Er", "1f", 0, 0.5, 0.5], ["Bi", "1g", 0.5, 0, 0.5], ["S", "2m", 0.2346, 0, 0.7279], ["S", "2n", 0.2453, 0.5, 0.2654]], "relaxed_in": "r²SCAN", "starting_structure": "a calculated one from the Alexandria database"}, "values": {"refractive_index_at_long_wavelengths": 2.53, "electronic_permittivity": 6.39, "refractive_index_at_589_nm": 2.72, "refractive_index_at_589_nm_by_polarisation": {"nearly perpendicular to the ab plane": 2.55, "along b": 2.8, "at 5° from a": 2.81}, "birefringence_at_long_wavelengths": 0.193, "birefringence_at_589_nm": 0.253, "abbe_number": 10, "onset_of_direct_absorption_at_1_per_μm_eV": 3.07, "onset_above_band_gap_eV": 0.32, "onset_of_direct_absorption_at_10_per_μm_eV": 3.6, "direct_absorption_at_589_nm_per_μm": 0, "efficiency_of_an_ideal_solar_cell_0.5_μm_thick_by_direct_absorption_percent": 3.9}, "ground_state": {"method": "r²SCAN", "program": "Our DFT code, and our DFT code for spin–orbit coupling", "energy_above_hull_meV_per_atom": 3, "magnetic_order_without_4f_moments": "none"}, "notes_on_the_results": {"notes": ["Every transition is moved up by 0.32 eV, which makes the least direct gap 2.90 eV, as in HSE06. The band gap in HSE06 is 2.75 eV, and without phonons nothing is absorbed between the two.", "The transition across r²SCAN's least direct gap, at the zone-boundary point k = (0.5, 0, 0), is allowed: its Kane energy 2|p|²/m is 1.53 eV, as a mean over polarisations.", "Some polarisation reaches 1 per μm at 2.92 eV, and at 3.48 eV all of them do, a spread of 0.56 eV. The first polarisation lies nearly perpendicular to the bc plane and the last along b, 90° apart.", "Up to 10 eV, the mean ε₂, smoothed by 0.1 eV, has peaks of 14 at 4.6 eV and 5.4 at 7.7 eV.", "The mean indices, the absorption, its onsets and the efficiency are from n and k averaged over the three principal polarisations, whose permittivities are the eigenvalues of the complex tensor. The electronic permittivity is the mean of those eigenvalues in the static limit, and so needn't be the mean index squared.", "Sunlight (AM1.5G) offers 3.5 mA/cm² above the band gap of 2.75 eV, of which a film 500 nm thick on a mirror, with no reflection at its front, absorbs 1.7 by direct transitions. With only the radiative loss of a perfect absorber with that gap, a film's efficiency would be 3.9%.", "Spin–orbit coupling, which is left out, narrows the least direct gap by an estimated 0.55 eV, and may move the onsets by as much. The Abbe number would be lower, with the edge so near to blue light. A solar cell's efficiency could be far from this one. That estimate is from r²SCAN's gaps with and without the coupling, in our DFT code.", "The remaining notes are on the crystal's structure and ground state.", "The earlier builds can't add it with PAW files that hold 4f electrons in the core. The two runs' gaps are 1.93 eV with the coupling and 2.44 eV without it, and the gap that is given adds that change to the ground state's own."]}, "run_times": {"this_property": ["Our DFT code, HSE06 single point with band energies (8 atoms, 54 k-points, bands at 6 k-points): 3.4 min on 16 vCPUs (Intel Xeon).", "Our DFT code, r²SCAN single point with independent-particle optics (8 atoms, 96 k-points, 24-point k-mesh for the optics, 74 bands, k·p interpolation between the k-points): 45 s on 4 vCPUs (Intel Xeon).", "Our DFT code, r²SCAN single point with independent-particle optics (8 atoms, 96 k-points, 1 k-point for the optics, 22 empty bands): 21 s on 4 vCPUs (Intel Xeon).", "Together these used 59 vCPU-minutes."]}}